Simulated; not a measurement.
{"material": "amorphous Si₇₄H₁₉O₇ at 2.153 g/cm³", "family": "covalent amorphous films", "design": {"base": "Si", "second": "H", "second_percent": 19, "third": "O", "third_percent": 7, "fourth": null, "fourth_percent": 0, "packing": 95}, "nominal_atomic_percent": {"H": 19.0, "O": 7.0, "Si": 74.0}, "method": "One cell of this glass, which learned potentials quenched from the melt and DFT then relaxed. One cell's values scatter about the glass's. Springs hindered gas molecules from forming while it was hot, and O from bonding to C or H. The density is an input. So fast a quench leaves far more dangling bonds than a real film has, and the composition may really crystallise or unmix. VASP then calculated the cells in r²SCAN+rVV10 at one k-point, without spin. A cell counts as relaxed if no force is over 0.15 eV/Å. A learned potential proposes how the ions follow a strain or a field, and directions in which it slides are pinned. That can leave one cell's modulus a fifth too high. The moduli are Voigt's averages, an upper bound. Neighbours are counted within 0.4 Å of the sum of their covalent radii but not across four-membered rings, and their means are over the atoms other than hydrogen. The mean bond length averages each kind of bond's median, and leaves out bonds to hydrogen. The formation energy is from the elements' crystals and molecules, whose runs had their own cutoff and k-meshes, with no correction. The electrons' responses are plain r²SCAN's. The spectrum is of independent electrons on a finer mesh, with the empty bands raised by HSE06's shift. The index is at 633 nm, from ε∞ in a finite field, with that spectrum's dispersion. A defect's absorption can pull a cell's index below √ε∞.", "check_against_measurements": {"summary": "Against measurements on deposited films, at their measured densities, this method's mean error, and its root-mean-square error in a change, were: Young's modulus 15% high and 31% (9 cases, and 4 with no value); index 31% high and 76% (10 cases, and 7 with no value); dielectric constant κ 4% low and 23% (13 cases, and 1 with no value). Over amorphous materials of all sorts, they were 1% high and 2% for 50 bond lengths, and 1% high and 13% for 53 coordination numbers. The index did no better than predicting no change. No formation energy or thermal conductivity was compared.", "properties": {"Young's modulus": {"bar": "missed, with an error in a change of 31%, against a bar of 22% and 143% for predicting no change", "least_change_taken_as_resolved": "37%"}, "dielectric constant κ": {"bar": "missed, with an error in a change of 23%, against a bar of 15% and 40% for predicting no change", "least_change_taken_as_resolved": "27%"}, "mean bond length": {"bar": "missed, with an error in a change of 2.7% among films, against a bar of 2% and 22% for predicting no change", "least_change_taken_as_resolved": "4%"}, "mean coordination number": {"bar": "missed, with an error in a change of 13% (15% among films), against a bar of 10% and 69% for predicting no change", "least_change_taken_as_resolved": "17%"}}, "failed": {"refractive index": "an error in a change of 76%, against a bar of 3.5% and 18% for predicting no change"}}, "atoms_in_the_cell": {"H": 22, "O": 8, "Si": 85}, "density_g_per_cm3": 2.153, "youngs_modulus_gpa": 85.457, "mean_coordination": 3.785, "mean_bond_length_angstrom": 2.282, "formation_energy_ev_per_atom": -0.08, "pressure_gpa": 1.194, "static_dielectric_constant": 14.103, "refractive_index": 3.642, "bulk_modulus_gpa": 59.58, "shear_modulus_gpa": 33.886, "electronic_dielectric_constant": 12.058, "hse06_gap_between_levels_at_gamma_ev": 0.819, "failures": [], "structure_from_the_learned_potential": {"cubic_cell_side_angstrom": 12.508, "positions_angstrom": {"H": [[3.572, 8.454, 0.944], [2.924, 5.134, 2.859], [1.655, 9.177, 0.875], [0.195, 6.296, 2.03], [4.367, 0.826, 6.678], [9.594, 4.544, 5.431], [1.244, 7.684, 5.714], [11.407, 7.898, 9.916], [10.82, 5.803, 7.159], [0.117, 7.742, 8.408], [2.808, 4.274, 4.687], [2.813, 8.645, 2.764], [3.834, 6.037, 5.325], [0.486, 5.135, 9.726], [5.167, 9.065, 8.334], [4.708, 2.524, 3.779], [10.552, 8.324, 7.151], [0.59, 4.982, 4.025], [9.457, 7.174, 5.545], [2.865, 2.201, 2.367], [7.142, 6.238, 2.214], [6.879, 6.157, 5.899]], "O": [[7.077, 3.46, 4.888], [0.425, 9.116, 3.004], [10.842, 7.742, 3.57], [9.023, 3.71, 3.138], [6.576, 3.958, 2.392], [7.343, 3.686, 7.476], [11.342, 9.929, 4.938], [7.573, 1.549, 3.048]], "Si": [[10.67, 1.673, 0.627], [8.737, 4.938, 0.09], [7.016, 6.688, 8.954], [8.685, 12.23, 10.845], [4.593, 7.642, 1.668], [1.512, 3.928, 7.628], [3.167, 5.496, 8.304], [1.12, 8.838, 8.491], [5.912, 4.123, 11.556], [2.657, 10.35, 5.173], [1.924, 12.347, 8.219], [4.339, 1.959, 2.448], [7.675, 8.76, 3.726], [4.049, 11.779, 9.294], [7.959, 3.413, 10.577], [6.301, 11.052, 6.252], [7.809, 1.302, 9.429], [9.377, 7.143, 4.044], [5.361, 8.46, 3.762], [8.293, 0.275, 3.886], [3.224, 6.426, 10.462], [5.837, 9.957, 11.921], [7.535, 3.141, 3.374], [5.55, 6.331, 10.8], [9.842, 4.859, 3.99], [2.048, 11.877, 12.032], [3.611, 10.384, 11.078], [8.577, 2.604, 0.238], [10.734, 2.547, 7.307], [4.328, 2.646, 10.707], [10.924, 0.613, 11.06], [0.954, 0.894, 2.518], [5.638, 0.827, 10.255], [0.142, 10.945, 8.924], [10.325, 7.878, 10.939], [10.581, 11.325, 7.77], [11.399, 9.25, 3.46], [2.283, 1.667, 11.328], [2.222, 8.551, 10.53], [7.647, 9.172, 6.057], [4.824, 10.688, 4.432], [8.138, 4.651, 8.582], [11.525, 11.425, 5.635], [1.913, 9.778, 3.072], [10.361, 10.44, 1.784], [10.427, 4.724, 8.122], [7.097, 0.682, 12.272], [12.382, 11.333, 11.194], [6.34, 7.27, 6.745], [5.348, 3.773, 1.319], [10.821, 5.726, 11.887], [3.72, 5.457, 1.641], [11.987, 4.099, 3.584], [6.388, 11.453, 1.139], [2.282, 8.456, 6.465], [8.147, 10.782, 2.559], [11.293, 0.031, 2.139], [11.702, 2.352, 5.162], [2.601, 3.157, 5.638], [1.292, 1.459, 4.775], [4.02, 6.876, 6.537], [9.218, 0.771, 7.621], [7.548, 0.483, 6.065], [8.51, 8.409, 9.555], [4.607, 12.125, 2.506], [9.467, 9.243, 7.58], [11.746, 4.439, 10.165], [6.217, 7.732, 0.032], [0.296, 6.368, 0.547], [3.799, 3.308, 8.574], [11.212, 9.618, 12.252], [5.677, 10.478, 8.384], [0.751, 8.52, 12.405], [0.988, 3.432, 12.074], [12.485, 2.877, 1.567], [7.335, 10.346, 10.133], [8.074, 6.885, 1.233], [2.26, 5.313, 12.322], [11.697, 2.166, 9.436], [6.751, 2.722, 6.306], [4.508, 2.312, 6.63], [2.393, 11.72, 1.807], [1.487, 1.95, 9.081], [10.556, 0.562, 4.244], [1.336, 12.031, 5.981]]}}, "structure_relaxed_by_dft": {"cubic_cell_side_angstrom": 12.508, "positions_angstrom": {"H": [[3.586, 8.596, 0.949], [2.88, 5.269, 2.859], [1.655, 9.02, 0.907], [0.127, 6.235, 1.971], [4.329, 0.818, 6.66], [9.547, 4.516, 5.398], [1.235, 7.69, 5.71], [11.452, 7.897, 9.959], [10.753, 5.86, 6.992], [0.141, 7.697, 8.439], [2.799, 4.275, 4.673], [2.757, 8.548, 2.871], [3.851, 6.021, 5.3], [0.385, 5.191, 9.83], [5.162, 9.052, 8.335], [4.492, 2.595, 3.726], [10.586, 8.34, 7.101], [0.588, 5.027, 4.061], [9.372, 7.122, 5.546], [2.834, 2.189, 2.097], [6.935, 6.2, 2.321], [6.885, 6.181, 5.845]], "O": [[7.094, 3.439, 4.844], [0.406, 9.136, 3.034], [10.813, 7.751, 3.594], [9.031, 3.702, 3.093], [6.587, 3.901, 2.337], [7.291, 3.677, 7.436], [11.329, 9.951, 4.957], [7.588, 1.515, 3.028]], "Si": [[10.773, 1.673, 0.593], [8.702, 4.913, 0.159], [6.996, 6.7, 8.898], [8.735, 12.194, 10.859], [4.622, 7.777, 1.645], [1.515, 3.947, 7.628], [3.179, 5.505, 8.262], [1.13, 8.812, 8.49], [5.909, 4.164, 11.542], [2.663, 10.37, 5.224], [1.909, 12.376, 8.309], [4.301, 1.999, 2.362], [7.653, 8.783, 3.728], [4.05, 11.762, 9.32], [7.946, 3.415, 10.524], [6.307, 11.068, 6.25], [7.839, 1.266, 9.441], [9.346, 7.141, 4.039], [5.336, 8.451, 3.795], [8.301, 0.265, 3.905], [3.26, 6.42, 10.419], [5.873, 9.982, 11.919], [7.548, 3.111, 3.332], [5.578, 6.372, 10.779], [9.816, 4.854, 3.966], [2.079, 11.8, 12.082], [3.635, 10.343, 11.094], [8.662, 2.587, 0.164], [10.78, 2.566, 7.327], [4.373, 2.66, 10.647], [10.965, 0.607, 11.028], [0.953, 0.782, 2.61], [5.664, 0.803, 10.274], [0.141, 10.914, 8.949], [10.314, 7.915, 10.93], [10.585, 11.334, 7.797], [11.377, 9.262, 3.48], [2.378, 1.56, 11.307], [2.235, 8.525, 10.531], [7.66, 9.198, 6.047], [4.819, 10.704, 4.442], [8.092, 4.655, 8.52], [11.543, 11.438, 5.656], [1.915, 9.733, 3.136], [10.339, 10.443, 1.785], [10.338, 4.791, 7.942], [7.153, 0.666, 12.285], [12.407, 11.314, 11.21], [6.336, 7.3, 6.688], [5.318, 3.843, 1.3], [10.717, 5.738, 11.831], [3.728, 5.579, 1.668], [11.995, 4.117, 3.652], [6.386, 11.468, 1.162], [2.287, 8.45, 6.466], [8.141, 10.776, 2.573], [11.303, 0.007, 2.141], [11.727, 2.346, 5.187], [2.605, 3.172, 5.641], [1.306, 1.443, 4.828], [4.028, 6.883, 6.5], [9.253, 0.797, 7.626], [7.58, 0.474, 6.087], [8.52, 8.399, 9.508], [4.622, 12.16, 2.527], [9.49, 9.248, 7.54], [11.52, 4.61, 9.955], [6.269, 7.756, 0.027], [0.216, 6.286, 0.485], [3.875, 3.343, 8.522], [11.213, 9.621, 12.273], [5.675, 10.469, 8.367], [0.738, 8.464, 12.392], [1.607, 3.255, 0.11], [0.043, 2.815, 1.717], [7.351, 10.345, 10.101], [7.949, 6.757, 1.366], [2.281, 5.388, 12.307], [11.686, 2.26, 9.498], [6.743, 2.693, 6.255], [4.51, 2.301, 6.581], [2.424, 11.659, 1.856], [1.451, 2.013, 9.14], [10.569, 0.572, 4.244], [1.342, 12.038, 6.052]]}}, "run_times": ["melt and quenches on learned NEPs in LAMMPS, and an anneal on PET-MAD-S 1.6, 6 runs (115 to 116 atoms): 4,417 to 4,646 s each on 4 vCPUs (AMD EPYC).", "r²SCAN+rVV10 relaxation in VASP, 6 runs (115 to 116 atoms): 727 to 3,616 s each on 16 vCPUs (AMD EPYC, Intel Xeon).", "r²SCAN response to a field in VASP, with no result: 142 s on 16 vCPUs (AMD EPYC).", "r²SCAN+rVV10 elastic constants in VASP, 6 runs (115 to 116 atoms): 1,644 to 3,489 s each on 16 vCPUs (AMD EPYC, Intel Xeon).", "HSE06 levels in VASP, 4 runs (115 to 116 atoms): 125 to 369 s each on 16 vCPUs (AMD EPYC, Intel Xeon).", "r²SCAN optical spectrum in VASP, 4 runs (115 to 116 atoms): 563 to 1,198 s each on 16 vCPUs (AMD EPYC, Intel Xeon).", "r²SCAN response to a field in VASP, 3 runs (115 to 116 atoms): 1,488 to 2,487 s each on 16 vCPUs (AMD EPYC).", "r²SCAN+rVV10 force constants in VASP, 3 runs (115 to 116 atoms): 938 to 1,251 s each on 16 vCPUs (AMD EPYC, Intel Xeon)."]}